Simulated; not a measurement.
{"formula": "Hf5Sn4", "space_group": "P6_3/mcm", "property": "phonon spectrum", "method": {"name": "harmonic phonons by finite displacements in r²SCAN", "program": "The DFT code for the forces and phonopy 4.13 for the interpolation, with our own scripts for the force constants and sums", "known_error": "In our tests on crystals that r²SCAN makes metals without moments, the entropy at 298 K was typically 2% from the measured one and at worst 13% too low (13 crystals), the highest optical frequency at Γ, without any longitudinal shift, typically 4% and at worst 14% (14), and the zone's boundary wasn't tested."}, "notes": ["The force constants are from frozen waves at 4 distinct wavevectors, on a superlattice that is at least 11 Å across.", "The electrons are smeared by 0.15 eV, which weakens any anomaly that comes from the Fermi surface.", "The sums over the modes are given whether or not the crystal survives to each temperature, and leave out anharmonicity, thermal expansion and the electrons' part.", "The k-points can move a metal's low modes far: in our tests a denser mesh raised one by half in one metal, and made a large imaginary one real in another.", "An instability that the Fermi surface causes between the calculated wavevectors could be missed, as could a weak one to a uniform strain.", "The Debye temperature is that of a Debye spectrum with the same mean frequency, and can lie far from the usual one, which rests on the sound waves.", "The dispersion's lines are in the reciprocal axes of the conventional cell, and run from Γ up to the wave that doubles the primitive cell. A point with * is interpolated, which is least sure for the lowest branches, and can make a real mode imaginary.", "The values leave out spin–orbit coupling."], "caution": "The crystal's structure or ground state is in some doubt; see the notes after the results.", "structure": {"cell": {"a": 8.732, "c": 5.883}, "sites": [["Hf", "4d", "1/3", "2/3", 0], ["Hf", "6g", 0.2815, 0, 0.25], ["Sn", "2b", 0, 0, 0], ["Sn", "6g", 0.6127, 0, 0.25]], "relaxed_in": "r²SCAN", "starting_structure": "a calculated one from the Materials Project"}, "values": {"has_imaginary_modes": false, "highest_frequency_cm-1": 233, "optical_frequencies_at_gamma_cm-1": [58, 58, 72, 72, 73, 73, 73, 73, 74, 75, 76, 84, 94, 96, 96, 97, 97, 98, 110, 110, 115, 115, 117, 125, 125, 130, 133, 133, 140, 151, 152, 152, 152, 155, 155, 155, 161, 161, 162, 167, 167, 177, 177, 178, 178, 180, 186, 189, 207, 207, 233], "frequencies_at_zone_boundary_cm-1": {"M": [46, 46, 47, 49, 56, 59, 61, 65, 65, 67, 70, 71, 79, 85, 88, 90, 95, 95, 99, 101, 104, 104, 105, 111, 114, 115, 117, 124, 130, 139, 141, 142, 143, 146, 147, 148, 152, 154, 155, 158, 159, 163, 166, 170, 174, 178, 179, 180, 180, 187, 187, 210, 216, 229], "L": [57, 57, 63, 63, 67, 67, 72, 72, 82, 82, 86, 86, 92, 92, 92, 92, 99, 99, 101, 101, 108, 108, 113, 113, 118, 118, 121, 121, 121, 121, 132, 132, 135, 135, 135, 135, 155, 155, 160, 160, 161, 161, 162, 162, 164, 164, 172, 172, 199, 199, 204, 204, 205, 205], "A": [60, 60, 60, 60, 76, 76, 77, 77, 77, 77, 85, 85, 90, 90, 90, 90, 102, 102, 108, 108, 108, 108, 108, 108, 108, 108, 115, 115, 116, 116, 130, 130, 130, 130, 138, 138, 158, 158, 158, 158, 164, 164, 165, 165, 174, 174, 174, 174, 196, 196, 196, 196, 210, 210]}, "dispersion_cm-1": {"(ζ, 0, 0)": {"ζ = 0": [0, 0, 0, 58, 58, 72, 72, 73, 73, 73, 73, 74, 75, 76, 84, 94, 96, 96, 97, 97, 98, 110, 110, 115, 115, 117, 125, 125, 130, 133, 133, 140, 151, 152, 152, 152, 155, 155, 155, 161, 161, 162, 167, 167, 177, 177, 178, 178, 180, 186, 189, 207, 207, 233], "ζ = 1/4*": [25, 25, 45, 55, 59, 59, 62, 65, 68, 72, 75, 76, 77, 78, 88, 90, 94, 96, 99, 101, 103, 108, 110, 112, 113, 114, 121, 123, 130, 136, 137, 140, 145, 148, 149, 151, 154, 154, 158, 160, 162, 163, 165, 168, 176, 177, 178, 179, 182, 183, 189, 209, 212, 231], "ζ = 1/2": [46, 46, 47, 49, 56, 59, 61, 65, 65, 67, 70, 71, 79, 85, 88, 90, 95, 95, 99, 101, 104, 104, 105, 111, 114, 115, 117, 124, 130, 139, 141, 142, 143, 146, 147, 148, 152, 154, 155, 158, 159, 163, 166, 170, 174, 178, 179, 180, 180, 187, 187, 210, 216, 229]}, "(ζ, ζ, 0)": {"ζ = 0": [0, 0, 0, 58, 58, 72, 72, 73, 73, 73, 73, 74, 75, 76, 84, 94, 96, 96, 97, 97, 98, 110, 110, 115, 115, 117, 125, 125, 130, 133, 133, 140, 151, 152, 152, 152, 155, 155, 155, 161, 161, 162, 167, 167, 177, 177, 178, 178, 180, 186, 189, 207, 207, 233], "ζ = 1/3*": [43, 49, 49, 54, 54, 56, 64, 64, 68, 68, 71, 75, 77, 80, 80, 93, 93, 101, 101, 103, 105, 106, 106, 106, 111, 116, 119, 119, 134, 140, 140, 141, 141, 147, 147, 151, 151, 151, 151, 160, 163, 163, 166, 167, 175, 179, 179, 179, 179, 187, 187, 214, 214, 228], "ζ = 1/2": [46, 46, 47, 49, 56, 59, 61, 65, 65, 67, 70, 71, 79, 85, 88, 90, 95, 95, 99, 101, 104, 104, 105, 111, 114, 115, 117, 124, 130, 139, 141, 142, 143, 146, 147, 148, 152, 154, 155, 158, 159, 163, 166, 170, 174, 178, 179, 180, 180, 187, 187, 210, 216, 229]}, "(0, 0, ζ)": {"ζ = 0": [0, 0, 0, 58, 58, 72, 72, 73, 73, 73, 73, 74, 75, 76, 84, 94, 96, 96, 97, 97, 98, 110, 110, 115, 115, 117, 125, 125, 130, 133, 133, 140, 151, 152, 152, 152, 155, 155, 155, 161, 161, 162, 167, 167, 177, 177, 178, 178, 180, 186, 189, 207, 207, 233], "ζ = 1/4*": [33, 33, 61, 68, 68, 68, 68, 73, 73, 75, 76, 76, 89, 90, 90, 94, 94, 97, 97, 97, 97, 111, 111, 111, 112, 112, 114, 114, 131, 132, 132, 136, 144, 146, 146, 154, 154, 155, 159, 159, 161, 161, 169, 169, 169, 176, 176, 179, 185, 185, 191, 204, 204, 227], "ζ = 1/2": [60, 60, 60, 60, 76, 76, 77, 77, 77, 77, 85, 85, 90, 90, 90, 90, 102, 102, 108, 108, 108, 108, 108, 108, 108, 108, 115, 115, 116, 116, 130, 130, 130, 130, 138, 138, 158, 158, 158, 158, 164, 164, 165, 165, 174, 174, 174, 174, 196, 196, 196, 196, 210, 210]}}, "density_of_states": {"bin_width_cm-1": 20, "percent_of_modes": [0, 1, 7, 13, 13, 18, 10, 13, 15, 6, 5, 1]}, "mean_frequency_cm-1": 124, "mean_frequency_by_element_cm-1": {"Hf": 110, "Sn": 142}, "debye_temperature_of_the_mean_frequency_K": 238, "widest_gap_cm-1": 0, "zero_point_energy_meV_per_atom": 23.1, "vibrational_free_energy_meV_per_atom": {"50 K": 22, "100 K": 17, "200 K": -8, "298 K": -44, "600 K": -199, "1000 K": -465}, "vibrational_entropy_J_per_K_mol_atoms": {"50 K": 5.3, "100 K": 15.7, "200 K": 30.6, "298 K": 40.0, "600 K": 57.2, "1000 K": 69.9}, "isochoric_heat_capacity_J_per_K_mol_atoms": {"50 K": 10.5, "100 K": 19.0, "200 K": 23.2, "298 K": 24.1, "600 K": 24.7, "1000 K": 24.9}, "isochoric_specific_heat_at_298_K_J_per_g_K": 0.159, "mean_on_site_force_constant_N_per_m": {"Hf": 146, "Sn": 154}, "rms_displacement_along_one_axis_at_298_K_Å": {"Hf": 0.074, "Sn": 0.073}, "rms_displacement_along_one_axis_at_0_K_Å": {"Hf": 0.032, "Sn": 0.034}, "rms_displacement_by_axis_at_298_K_Å": {"Hf": {"c": 0.072, "perpendicular to c": 0.075}, "Sn": {"c": 0.074, "perpendicular to c": 0.072}}}, "ground_state": {"method": "r²SCAN", "program": "dft", "energy_above_hull_meV_per_atom": 0, "magnetic_order": "none"}, "notes_on_the_results": {"notes": ["The zone's boundary is listed only where a wave doubles the cell. The softest mode there has 64% of its kinetic energy on Hf and 36% on Sn, and moves the atoms mostly perpendicular to c.", "The spectrum has no gap wider than 6 cm⁻¹.", "The remaining notes are on the crystal's structure and ground state.", "Learned potentials relaxed some other structures of this formula and put them higher, and DFT didn't calculate them, so one may still be lower."]}, "run_times": {"this_property": ["r²SCAN single point, 30 runs: from 15 s (18 atoms, 360 k-points) to 6.1 min (36 atoms, 180 k-points) on 16 vCPUs (AMD EPYC), summing to 97 min.", "phonopy, phonon spectrum and thermal properties from given force constants (18 atoms): 2 s on 4 vCPUs (AMD EPYC).", "phonopy, phonon density of states from given force constants (18 atoms): 1 s on 4 vCPUs (AMD EPYC).", "phonopy, phonon dispersion from given force constants (18 atoms): 2 s on 4 vCPUs (AMD EPYC).", "Together these used 26 vCPU-hours."]}}